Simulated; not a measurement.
{"formula": "Sc3NSe", "space_group": "Cmcm", "property": "orbital make-up of the electronic states", "method": {"name": "r²SCAN, with Löwdin's projections of the states", "program": "our DFT code", "known_error": "In our tests on 61 crystals, our DFT code and VASP agreed within 0.05 eV on a centre and 1 point on a share nine times in ten, but another choice of orbitals often changes a share by 10 to 60% of itself, and typically moves a centre by 0.1 eV, or by 0.3 for an early metal's d and 0.7 for a metal's p."}, "notes": ["Our DFT code projects the states on free atoms' orbitals, made orthogonal by Löwdin's method, and our own script averages over energy, so counts and shares are approximate.", "A shell's centre is the mean energy of the middle 80% of its filled states, over all its element's atoms, and its marks are the means around their 10% and 90% points. Its count includes its share of the bonds, so a formally empty shell has one too.", "What a shell has below the lowest energy that is counted, as in the 2s bands of N, O and F, is left out, so its count can be short.", "Energies are from the Fermi level, and states are counted down to −12 eV. A shell may have gaps between its marks, so its centre is a mean and needn't be a level. Weight in a distant band can pull a mark far out, and the centre too.", "Densities of states are of both spins, and are converged to about 5%, except beside narrow peaks and in dips. Those at the Fermi level are averaged over about 0.1 eV, so beside a steep edge they take in its tail.", "The rest of the states lies in shells that aren't named, such as most elements' outer s, or in no orbital, as between the atoms. Most metals' empty p shells aren't projected on, so their neighbours' counts and shares take in part of that weight.", "The d shell of Sc is wide enough to take in part of the neighbours' states, so its weight in the filled states and at the Fermi level can be too high.", "These states are calculated without spin–orbit coupling, which would split Se 4p."], "structure": {"cell": {"a": 3.464, "b": 11.093, "c": 8.496}, "sites": [["Sc", "4c", 0, 0.0554, 0.25], ["Sc", "8f", 0, 0.3754, 0.0489], ["N", "4a", 0, 0, 0], ["Se", "4c", 0, 0.7485, 0.25]], "relaxed_in": "r²SCAN", "starting_structure": "a calculated one from the Alexandria database"}, "values": {"filled_shells": {"Sc 3d": {"electrons_per_atom": 1.8, "centre_eV": -2.1, "lower_mark_eV": -5.4, "upper_mark_eV": -0.2}, "N 2p": {"electrons_per_atom": 4.2, "centre_eV": -4.17, "lower_mark_eV": -5.3, "upper_mark_eV": -3.6}, "Se 4p": {"electrons_per_atom": 4.6, "centre_eV": -5.28, "lower_mark_eV": -6.4, "upper_mark_eV": -3.6}}, "states_at_the_fermi_level_per_eV_per_atom": 0.57, "mean_states_per_eV_per_atom_in_ranges_from_the_fermi_level": {"−1.5 to 0 eV": 0.53, "−0.3 to 0 eV": 0.55, "0 to 0.3 eV": 0.6, "0 to 1.5 eV": 0.57}, "shares_at_the_fermi_level_percent": {"Sc 3d": 82, "N 2p": 2, "Se 4p": 2, "the rest": 14}, "states_at_the_fermi_level_per_eV_per_atom_of_its_element": {"Sc 3d": 0.78, "N 2p": 0.069, "Se 4p": 0.054}}, "ground_state": {"method": "r²SCAN", "program": "our DFT code", "energy_above_hull_meV_per_atom": 63, "magnetic_order": "none"}, "notes_on_the_results": {"notes": ["Within 1.5 eV of the Fermi level the density of states, per eV and atom and averaged over about 0.1 eV, is highest (0.89) at +1.20 eV. Within 1.5 eV of the Fermi level it is lowest (0.051) at the lower end of that range."]}, "run_times": {"this_property": ["Our DFT code, r²SCAN single point with density of states (10 atoms, 605 k-points, 3,200-point k-mesh for the density of states): 35 s on 16 vCPUs (AMD EPYC)."]}}